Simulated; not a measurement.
{"series": "on α-cristobalite SiO₂(101) with 4.9 single silanols per nm²: first BCl₃ binds at O–H and loses Cl as HCl; then H₂O replaces the grafted group's Cl with OH, releasing HCl (twice); and in this step M(NMe₂)₄ binds at the grafted group's O–H and loses NMe₂ as HNMe₂", "what_changes": "the central atom M", "about": "These values are gathered from the members' own records, and the series may have further members that aren't given here. A pair of members is compared in the methods that have both. The methods disagree on it if two put it in opposite orders, each by more than any stated margin, and it's otherwise too close to tell if one is within that margin. Signs are counted likewise. A percentage is null where the mean size is within the margin. Agreement between methods doesn't show that they're right.", "quantities": [{"quantity": "the barrier from the lowest earlier minimum on the surface to the saddle, in eV", "methods_and_checks": ["Plane-wave PAW DFT on slabs in VASP 6.6.1, with no zero-point terms. A learned potential proposed the structures, r²SCAN+rVV10 converged them, and any other method is a single point on those. This sort of step missed our check against measurements. Against 4 measured apparent activation energies, of silanes with silica's OH and of water with Al–CH₃, with zero-point terms added, r²SCAN+rVV10 was off by 0.27 eV on average (31% of their mean size), and too low in 2. On the same structures the error was 0.26 eV (30%) in HSE06-D3(BJ), 0.28 eV (33%) in rev-vdW-DF2, 0.48 eV (56%) in RPBE. Of 5 differences over 0.3 eV between those cases, r²SCAN+rVV10 had the right sign in 3, and was off by 0.45 eV (55%) on average. One reference was measured in supercritical CO₂, and one is our slope through two measured rates. No barrier of a metal precursor, or on a nitride, was checked. As a rough test of energies, one molecule's ligand exchanges in r²SCAN+rVV10 released this share of a whole cycle's measured heat, which includes the film's condensation: 72% for Al₂O₃. These checks, and any counts of repeated searches, are from calculations in our DFT code, another code. On our DFT code's structures for 81 cases, VASP's barriers and energies differed from that code's by a mean 0.016 eV in r²SCAN+rVV10 (1.4% of their mean size), by 0.009 eV or less in HSE06-D3(BJ) and RPBE (under 1%), and by 0.031 eV in rev-vdW-DF2 (3%). In the 38 quickest of 64 cases that were repeated whole, r²SCAN+rVV10's values differed by a median 0.013 eV (1%). But three of those searches ended with another path or site, and had values up to fourfold, or 1.5 eV, apart. RPBE has no dispersion term, so can put a state that dispersion binds, as it does a large adsorbed molecule, far too high. The methods' agreement is therefore also counted without it. A value “on a cluster” is a hybrid's on the slab, corrected to the named method on a cluster that is cut from it, and so isn't independent of that hybrid's."], "members": [{"member": "Sn", "note": "Its own record lists a doubt.", "r²SCAN+rVV10": 0.38, "HSE06-D3(BJ)": 0.42, "rev-vdW-DF2": 0.32, "RPBE": 0.22, "ωB97M-V on a cluster": 0.52}, {"member": "Zr", "note": "Its own record lists a doubt.", "r²SCAN+rVV10": 0.49, "HSE06-D3(BJ)": 0.54, "rev-vdW-DF2": 0.47, "RPBE": 0.61, "ωB97M-V on a cluster": 0.63}], "agreement": {"margin": 0.03, "all methods but RPBE and ωB97M-V on a cluster": {"on_each_member's_sign": {"agree": 2, "disagree": 0}, "on_each_pair's_order": {"agree": 1, "disagree": 0}}, "all methods": {"on_each_member's_sign": {"agree": 2, "disagree": 0}, "on_each_pair's_order": {"agree": 1, "disagree": 0}}, "HSE06-D3(BJ) against r²SCAN+rVV10": {"on_each_member's_sign": {"agree": 2, "disagree": 0}, "on_each_pair's_order": {"agree": 1, "disagree": 0}, "mean_difference": 0.045, "mean_absolute_difference_as_percent_of_the_mean_size": 10.3, "mean_absolute_difference_in_changes_between_members_as_percent_of_their_mean_size": 9.1}, "rev-vdW-DF2 against r²SCAN+rVV10": {"on_each_member's_sign": {"agree": 2, "disagree": 0}, "on_each_pair's_order": {"agree": 1, "disagree": 0}, "mean_difference": -0.04, "mean_absolute_difference_as_percent_of_the_mean_size": 9.2, "mean_absolute_difference_in_changes_between_members_as_percent_of_their_mean_size": 36.4}, "RPBE against r²SCAN+rVV10": {"on_each_member's_sign": {"agree": 2, "disagree": 0}, "on_each_pair's_order": {"agree": 1, "disagree": 0}, "mean_difference": -0.02, "mean_absolute_difference_as_percent_of_the_mean_size": 32.2, "mean_absolute_difference_in_changes_between_members_as_percent_of_their_mean_size": 254.5}, "ωB97M-V on a cluster against r²SCAN+rVV10": {"on_each_member's_sign": {"agree": 2, "disagree": 0}, "on_each_pair's_order": {"agree": 1, "disagree": 0}, "mean_difference": 0.14, "mean_absolute_difference_as_percent_of_the_mean_size": 32.2, "mean_absolute_difference_in_changes_between_members_as_percent_of_their_mean_size": 0.0}}}, {"quantity": "the largest rise on the whole way from the reactants to the products, any desorption included, in eV", "methods_and_checks": ["Plane-wave PAW DFT on slabs in VASP 6.6.1, with no zero-point terms. A learned potential proposed the structures, r²SCAN+rVV10 converged them, and any other method is a single point on those. This sort of step missed our check against measurements. Against 4 measured apparent activation energies, of silanes with silica's OH and of water with Al–CH₃, with zero-point terms added, r²SCAN+rVV10 was off by 0.27 eV on average (31% of their mean size), and too low in 2. On the same structures the error was 0.26 eV (30%) in HSE06-D3(BJ), 0.28 eV (33%) in rev-vdW-DF2, 0.48 eV (56%) in RPBE. Of 5 differences over 0.3 eV between those cases, r²SCAN+rVV10 had the right sign in 3, and was off by 0.45 eV (55%) on average. One reference was measured in supercritical CO₂, and one is our slope through two measured rates. No barrier of a metal precursor, or on a nitride, was checked. As a rough test of energies, one molecule's ligand exchanges in r²SCAN+rVV10 released this share of a whole cycle's measured heat, which includes the film's condensation: 72% for Al₂O₃. These checks, and any counts of repeated searches, are from calculations in our DFT code, another code. On our DFT code's structures for 81 cases, VASP's barriers and energies differed from that code's by a mean 0.016 eV in r²SCAN+rVV10 (1.4% of their mean size), by 0.009 eV or less in HSE06-D3(BJ) and RPBE (under 1%), and by 0.031 eV in rev-vdW-DF2 (3%). In the 38 quickest of 64 cases that were repeated whole, r²SCAN+rVV10's values differed by a median 0.013 eV (1%). But three of those searches ended with another path or site, and had values up to fourfold, or 1.5 eV, apart. RPBE has no dispersion term, so can put a state that dispersion binds, as it does a large adsorbed molecule, far too high. The methods' agreement is therefore also counted without it. A value “on a cluster” is a hybrid's on the slab, corrected to the named method on a cluster that is cut from it, and so isn't independent of that hybrid's."], "members": [{"member": "Sn", "note": "Its own record lists a doubt.", "r²SCAN+rVV10": 1.59, "HSE06-D3(BJ)": 1.46, "rev-vdW-DF2": 1.44, "RPBE": 0.38, "ωB97M-V on a cluster": 1.57}, {"member": "Zr", "note": "Its own record lists a doubt.", "r²SCAN+rVV10": 1.78, "HSE06-D3(BJ)": 1.7, "rev-vdW-DF2": 1.69, "RPBE": 0.78, "ωB97M-V on a cluster": 1.8}], "agreement": {"margin": 0.03, "all methods but RPBE and ωB97M-V on a cluster": {"on_each_member's_sign": {"agree": 2, "disagree": 0}, "on_each_pair's_order": {"agree": 1, "disagree": 0}}, "all methods": {"on_each_member's_sign": {"agree": 2, "disagree": 0}, "on_each_pair's_order": {"agree": 1, "disagree": 0}}, "HSE06-D3(BJ) against r²SCAN+rVV10": {"on_each_member's_sign": {"agree": 2, "disagree": 0}, "on_each_pair's_order": {"agree": 1, "disagree": 0}, "mean_difference": -0.105, "mean_absolute_difference_as_percent_of_the_mean_size": 6.2, "mean_absolute_difference_in_changes_between_members_as_percent_of_their_mean_size": 26.3}, "rev-vdW-DF2 against r²SCAN+rVV10": {"on_each_member's_sign": {"agree": 2, "disagree": 0}, "on_each_pair's_order": {"agree": 1, "disagree": 0}, "mean_difference": -0.12, "mean_absolute_difference_as_percent_of_the_mean_size": 7.1, "mean_absolute_difference_in_changes_between_members_as_percent_of_their_mean_size": 31.6}, "RPBE against r²SCAN+rVV10": {"on_each_member's_sign": {"agree": 2, "disagree": 0}, "on_each_pair's_order": {"agree": 1, "disagree": 0}, "mean_difference": -1.1, "mean_absolute_difference_as_percent_of_the_mean_size": 65.6, "mean_absolute_difference_in_changes_between_members_as_percent_of_their_mean_size": 110.5}, "ωB97M-V on a cluster against r²SCAN+rVV10": {"on_each_member's_sign": {"agree": 2, "disagree": 0}, "on_each_pair's_order": {"agree": 1, "disagree": 0}, "mean_difference": 0.0, "mean_absolute_difference_as_percent_of_the_mean_size": 1.2, "mean_absolute_difference_in_changes_between_members_as_percent_of_their_mean_size": 21.1}}}, {"quantity": "the saddle's energy from the gas, in eV", "methods_and_checks": ["Plane-wave PAW DFT on slabs in VASP 6.6.1, with no zero-point terms. A learned potential proposed the structures, r²SCAN+rVV10 converged them, and any other method is a single point on those. This sort of step missed our check against measurements. Against 4 measured apparent activation energies, of silanes with silica's OH and of water with Al–CH₃, with zero-point terms added, r²SCAN+rVV10 was off by 0.27 eV on average (31% of their mean size), and too low in 2. On the same structures the error was 0.26 eV (30%) in HSE06-D3(BJ), 0.28 eV (33%) in rev-vdW-DF2, 0.48 eV (56%) in RPBE. Of 5 differences over 0.3 eV between those cases, r²SCAN+rVV10 had the right sign in 3, and was off by 0.45 eV (55%) on average. One reference was measured in supercritical CO₂, and one is our slope through two measured rates. No barrier of a metal precursor, or on a nitride, was checked. As a rough test of energies, one molecule's ligand exchanges in r²SCAN+rVV10 released this share of a whole cycle's measured heat, which includes the film's condensation: 72% for Al₂O₃. These checks, and any counts of repeated searches, are from calculations in our DFT code, another code. On our DFT code's structures for 81 cases, VASP's barriers and energies differed from that code's by a mean 0.016 eV in r²SCAN+rVV10 (1.4% of their mean size), by 0.009 eV or less in HSE06-D3(BJ) and RPBE (under 1%), and by 0.031 eV in rev-vdW-DF2 (3%). In the 38 quickest of 64 cases that were repeated whole, r²SCAN+rVV10's values differed by a median 0.013 eV (1%). But three of those searches ended with another path or site, and had values up to fourfold, or 1.5 eV, apart. RPBE has no dispersion term, so can put a state that dispersion binds, as it does a large adsorbed molecule, far too high. The methods' agreement is therefore also counted without it. A value “on a cluster” is a hybrid's on the slab, corrected to the named method on a cluster that is cut from it, and so isn't independent of that hybrid's."], "members": [{"member": "Sn", "note": "Its own record lists a doubt.", "r²SCAN+rVV10": -1.17, "HSE06-D3(BJ)": -1.04, "rev-vdW-DF2": -1.14, "RPBE": 0.29, "ωB97M-V on a cluster": -1.06}, {"member": "Zr", "note": "Its own record lists a doubt.", "r²SCAN+rVV10": -1.52, "HSE06-D3(BJ)": -1.39, "rev-vdW-DF2": -1.37, "RPBE": 0.32, "ωB97M-V on a cluster": -1.56}], "agreement": {"margin": 0.03, "all methods but RPBE and ωB97M-V on a cluster": {"on_each_member's_sign": {"agree": 2, "disagree": 0}, "on_each_pair's_order": {"agree": 1, "disagree": 0}}, "all methods": {"on_each_member's_sign": {"agree": 0, "disagree": 2}, "on_each_pair's_order": {"agree": 0, "disagree": 0, "too_close_to_tell": 1}}, "HSE06-D3(BJ) against r²SCAN+rVV10": {"on_each_member's_sign": {"agree": 2, "disagree": 0}, "on_each_pair's_order": {"agree": 1, "disagree": 0}, "mean_difference": 0.13, "mean_absolute_difference_as_percent_of_the_mean_size": 9.7, "mean_absolute_difference_in_changes_between_members_as_percent_of_their_mean_size": 0.0}, "rev-vdW-DF2 against r²SCAN+rVV10": {"on_each_member's_sign": {"agree": 2, "disagree": 0}, "on_each_pair's_order": {"agree": 1, "disagree": 0}, "mean_difference": 0.09, "mean_absolute_difference_as_percent_of_the_mean_size": 6.7, "mean_absolute_difference_in_changes_between_members_as_percent_of_their_mean_size": 34.3}, "RPBE against r²SCAN+rVV10": {"on_each_member's_sign": {"agree": 0, "disagree": 2}, "on_each_pair's_order": {"agree": 0, "disagree": 0, "too_close_to_tell": 1}, "mean_difference": 1.65, "mean_absolute_difference_as_percent_of_the_mean_size": 122.7, "mean_absolute_difference_in_changes_between_members_as_percent_of_their_mean_size": 108.6}, "ωB97M-V on a cluster against r²SCAN+rVV10": {"on_each_member's_sign": {"agree": 2, "disagree": 0}, "on_each_pair's_order": {"agree": 1, "disagree": 0}, "mean_difference": 0.035, "mean_absolute_difference_as_percent_of_the_mean_size": 5.6, "mean_absolute_difference_in_changes_between_members_as_percent_of_their_mean_size": 42.9}}}, {"quantity": "the adsorption energy, in eV", "methods_and_checks": ["Plane-wave PAW DFT on slabs in VASP 6.6.1, with no zero-point terms. A learned potential proposed the structures, r²SCAN+rVV10 converged them, and any other method is a single point on those. This sort of step missed our check against measurements. Against 4 measured apparent activation energies, of silanes with silica's OH and of water with Al–CH₃, with zero-point terms added, r²SCAN+rVV10 was off by 0.27 eV on average (31% of their mean size), and too low in 2. On the same structures the error was 0.26 eV (30%) in HSE06-D3(BJ), 0.28 eV (33%) in rev-vdW-DF2, 0.48 eV (56%) in RPBE. Of 5 differences over 0.3 eV between those cases, r²SCAN+rVV10 had the right sign in 3, and was off by 0.45 eV (55%) on average. One reference was measured in supercritical CO₂, and one is our slope through two measured rates. No barrier of a metal precursor, or on a nitride, was checked. As a rough test of energies, one molecule's ligand exchanges in r²SCAN+rVV10 released this share of a whole cycle's measured heat, which includes the film's condensation: 72% for Al₂O₃. These checks, and any counts of repeated searches, are from calculations in our DFT code, another code. On our DFT code's structures for 81 cases, VASP's barriers and energies differed from that code's by a mean 0.016 eV in r²SCAN+rVV10 (1.4% of their mean size), by 0.009 eV or less in HSE06-D3(BJ) and RPBE (under 1%), and by 0.031 eV in rev-vdW-DF2 (3%). In the 38 quickest of 64 cases that were repeated whole, r²SCAN+rVV10's values differed by a median 0.013 eV (1%). But three of those searches ended with another path or site, and had values up to fourfold, or 1.5 eV, apart. RPBE has no dispersion term, so can put a state that dispersion binds, as it does a large adsorbed molecule, far too high. The methods' agreement is therefore also counted without it. A value “on a cluster” is a hybrid's on the slab, corrected to the named method on a cluster that is cut from it, and so isn't independent of that hybrid's."], "members": [{"member": "Sn", "note": "Its own record lists a doubt.", "r²SCAN+rVV10": -1.56, "HSE06-D3(BJ)": -1.45, "rev-vdW-DF2": -1.46, "RPBE": 0.07, "ωB97M-V on a cluster": -1.58}, {"member": "Zr", "note": "Its own record lists a doubt.", "r²SCAN+rVV10": -2.0, "HSE06-D3(BJ)": -1.93, "rev-vdW-DF2": -1.84, "RPBE": -0.29, "ωB97M-V on a cluster": -2.18}], "agreement": {"margin": 0.03, "all methods but RPBE and ωB97M-V on a cluster": {"on_each_member's_sign": {"agree": 2, "disagree": 0}, "on_each_pair's_order": {"agree": 1, "disagree": 0}}, "all methods": {"on_each_member's_sign": {"agree": 1, "disagree": 1}, "on_each_pair's_order": {"agree": 1, "disagree": 0}}, "HSE06-D3(BJ) against r²SCAN+rVV10": {"on_each_member's_sign": {"agree": 2, "disagree": 0}, "on_each_pair's_order": {"agree": 1, "disagree": 0}, "mean_difference": 0.09, "mean_absolute_difference_as_percent_of_the_mean_size": 5.1, "mean_absolute_difference_in_changes_between_members_as_percent_of_their_mean_size": 9.1}, "rev-vdW-DF2 against r²SCAN+rVV10": {"on_each_member's_sign": {"agree": 2, "disagree": 0}, "on_each_pair's_order": {"agree": 1, "disagree": 0}, "mean_difference": 0.13, "mean_absolute_difference_as_percent_of_the_mean_size": 7.3, "mean_absolute_difference_in_changes_between_members_as_percent_of_their_mean_size": 13.6}, "RPBE against r²SCAN+rVV10": {"on_each_member's_sign": {"agree": 1, "disagree": 1}, "on_each_pair's_order": {"agree": 1, "disagree": 0}, "mean_difference": 1.67, "mean_absolute_difference_as_percent_of_the_mean_size": 93.8, "mean_absolute_difference_in_changes_between_members_as_percent_of_their_mean_size": 18.2}, "ωB97M-V on a cluster against r²SCAN+rVV10": {"on_each_member's_sign": {"agree": 2, "disagree": 0}, "on_each_pair's_order": {"agree": 1, "disagree": 0}, "mean_difference": -0.1, "mean_absolute_difference_as_percent_of_the_mean_size": 5.6, "mean_absolute_difference_in_changes_between_members_as_percent_of_their_mean_size": 36.4}}}, {"quantity": "the reaction energy, in eV", "methods_and_checks": ["Plane-wave PAW DFT on slabs in VASP 6.6.1, with no zero-point terms. A learned potential proposed the structures, r²SCAN+rVV10 converged them, and any other method is a single point on those. This sort of step missed our check against measurements. Against 4 measured apparent activation energies, of silanes with silica's OH and of water with Al–CH₃, with zero-point terms added, r²SCAN+rVV10 was off by 0.27 eV on average (31% of their mean size), and too low in 2. On the same structures the error was 0.26 eV (30%) in HSE06-D3(BJ), 0.28 eV (33%) in rev-vdW-DF2, 0.48 eV (56%) in RPBE. Of 5 differences over 0.3 eV between those cases, r²SCAN+rVV10 had the right sign in 3, and was off by 0.45 eV (55%) on average. One reference was measured in supercritical CO₂, and one is our slope through two measured rates. No barrier of a metal precursor, or on a nitride, was checked. As a rough test of energies, one molecule's ligand exchanges in r²SCAN+rVV10 released this share of a whole cycle's measured heat, which includes the film's condensation: 72% for Al₂O₃. These checks, and any counts of repeated searches, are from calculations in our DFT code, another code. On our DFT code's structures for 81 cases, VASP's barriers and energies differed from that code's by a mean 0.016 eV in r²SCAN+rVV10 (1.4% of their mean size), by 0.009 eV or less in HSE06-D3(BJ) and RPBE (under 1%), and by 0.031 eV in rev-vdW-DF2 (3%). In the 38 quickest of 64 cases that were repeated whole, r²SCAN+rVV10's values differed by a median 0.013 eV (1%). But three of those searches ended with another path or site, and had values up to fourfold, or 1.5 eV, apart. RPBE has no dispersion term, so can put a state that dispersion binds, as it does a large adsorbed molecule, far too high. The methods' agreement is therefore also counted without it. A value “on a cluster” is a hybrid's on the slab, corrected to the named method on a cluster that is cut from it, and so isn't independent of that hybrid's."], "members": [{"member": "Sn", "note": "Its own record lists a doubt.", "r²SCAN+rVV10": -1.13, "HSE06-D3(BJ)": -1.16, "rev-vdW-DF2": -1.1, "RPBE": -0.55}, {"member": "Zr", "note": "Its own record lists a doubt.", "r²SCAN+rVV10": -1.49, "HSE06-D3(BJ)": -1.51, "rev-vdW-DF2": -1.34, "RPBE": -0.38}], "agreement": {"margin": 0.03, "all methods but RPBE": {"on_each_member's_sign": {"agree": 2, "disagree": 0}, "on_each_pair's_order": {"agree": 1, "disagree": 0}}, "all methods": {"on_each_member's_sign": {"agree": 2, "disagree": 0}, "on_each_pair's_order": {"agree": 0, "disagree": 1}}, "HSE06-D3(BJ) against r²SCAN+rVV10": {"on_each_member's_sign": {"agree": 2, "disagree": 0}, "on_each_pair's_order": {"agree": 1, "disagree": 0}, "mean_difference": -0.025, "mean_absolute_difference_as_percent_of_the_mean_size": 1.9, "mean_absolute_difference_in_changes_between_members_as_percent_of_their_mean_size": 2.8}, "rev-vdW-DF2 against r²SCAN+rVV10": {"on_each_member's_sign": {"agree": 2, "disagree": 0}, "on_each_pair's_order": {"agree": 1, "disagree": 0}, "mean_difference": 0.09, "mean_absolute_difference_as_percent_of_the_mean_size": 6.9, "mean_absolute_difference_in_changes_between_members_as_percent_of_their_mean_size": 33.3}, "RPBE against r²SCAN+rVV10": {"on_each_member's_sign": {"agree": 2, "disagree": 0}, "on_each_pair's_order": {"agree": 0, "disagree": 1}, "mean_difference": 0.845, "mean_absolute_difference_as_percent_of_the_mean_size": 64.5, "mean_absolute_difference_in_changes_between_members_as_percent_of_their_mean_size": 147.2}}}]}